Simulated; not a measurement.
{"formula": "LaGeBO5", "space_group": "P3_1", "property": "Seebeck coefficient against doping and temperature", "of": {"carriers": "electrons"}, "method": {"name": "Boltzmann equation at a constant relaxation time, on r²SCAN's bands with spin–orbit coupling", "program": "The DFT code and BoltzTraP2 26.3.1"}, "notes": ["BoltzTraP2 interpolated the bands from 78 k-points that symmetry leaves distinct, and misses further points near the edges by about 1 meV.", "Each mass is that of one parabolic band with as many electrons and the same conductivity or Seebeck coefficient. The Seebeck mass is null where no such band was found.", "The values without an axis are for grains of all orientations side by side.", "While one sign of carrier conducts, the coefficient depends on how the relaxation time changes with energy, and not on its length. The second set of values has scattering in proportion to the density of states, which in doped crystals missed measurements by more, nearly always falling short, and sometimes had the wrong sign.", "The highest power factor is sought among the dopings of 10¹⁷ to 10²¹ per cm³ that give the coefficient the carriers' own sign, and leave the Fermi level within 0.5 eV of the gap.", "Doping only moves the Fermi level in the static crystal's bands, which is crude at 10²¹ per cm³. Phonon drag and polarons are left out, and whether the crystal can be so doped or so heated isn't calculated.", "The remaining notes are on the crystal's structure and ground state.", "The gap in r²SCAN is typically 20 to 30% too narrow, by our tests."], "caution": "Some of these results are doubtful; see the notes after them.", "values": {"net_doping_per_cm3": [1e+18, 1e+19, 1e+20, 1e+21], "seebeck_coefficient_microvolt_per_K": {"300 K": [-433, -240, -80, 9], "600 K": [-557, -361, -180, -50], "900 K": [-682, -485, -291, -119]}, "seebeck_coefficient_with_scattering_by_density_of_states_microvolt_per_K": {"300 K": [-378, -188, -36, 79], "600 K": [-502, -306, -126, 11], "900 K": [-632, -434, -240, -66]}, "seebeck_coefficient_by_axis_microvolt_per_K": {"a": {"300 K": [-433, -240, -82, 6], "600 K": [-559, -363, -183, -53], "900 K": [-685, -487, -293, -121]}, "c": {"300 K": [-432, -239, -77, 18], "600 K": [-553, -357, -175, -43], "900 K": [-678, -480, -286, -113]}}, "conductivity_over_relaxation_time_1e18_per_ohm_m_s": {"300 K": [0.041, 0.4, 3.4, 7.3], "600 K": [0.019, 0.19, 1.5, 5.0], "900 K": [0.005, 0.05, 0.46, 2.7]}, "conductivity_over_relaxation_time_by_axis_1e18_per_ohm_m_s": {"a": {"300 K": [0.042, 0.41, 3.5, 7.9], "600 K": [0.02, 0.19, 1.5, 5.3], "900 K": [0.0052, 0.051, 0.48, 2.8]}, "c": {"300 K": [0.04, 0.39, 3.2, 6.1], "600 K": [0.018, 0.18, 1.4, 4.5], "900 K": [0.0047, 0.046, 0.43, 2.4]}}, "fermi_level_above_the_conduction_band_bottom_eV": {"300 K": [-0.07, 0.0, 0.11, 0.25], "600 K": [-0.22, -0.1, 0.03, 0.17], "900 K": [-0.47, -0.29, -0.11, 0.08]}, "conductivity_mass_in_electron_masses": {"300 K": [0.69, 0.7, 0.84, 3.9], "600 K": [1.5, 1.5, 1.9, 5.6], "900 K": [5.6, 5.7, 6.1, 10]}, "seebeck_mass_in_electron_masses": {"300 K": [0.62, 0.62, 0.6, null], "600 K": [0.82, 0.83, 0.87, 0.84], "900 K": [1.4, 1.4, 1.5, 1.5]}, "highest_power_factor_over_relaxation_time_1e10_W_per_m_K2_s": {"300 K": 2.8, "600 K": 4.8, "900 K": 5.0}, "doping_at_that_power_factor_per_cm3": {"300 K": 3e+19, "600 K": 1e+20, "900 K": 4e+20}, "seebeck_coefficient_at_that_power_factor_microvolt_per_K": {"300 K": -149, "600 K": -178, "900 K": -191}, "gap_of_these_bands_eV": 4.87}, "structure": {"cell": {"a": 7.016, "c": 6.866}, "sites": [["La", "3a", 0.0017, 0.412, 0], ["Ge", "3a", 0.4207, 0.006, 0.167], ["B", "3a", 0.0144, 0.8992, 0.9736], ["O", "3a", 0.0137, 0.0571, 0.11], ["O", "3a", 0.1394, 0.6126, 0.6728], ["O", "3a", 0.1549, 0.3479, 0.3452], ["O", "3a", 0.3266, 0.1419, 0.3257], ["O", "3a", 0.5478, 0.3897, 0.6564]], "relaxed_in": "r²SCAN", "starting_structure": "a measured one from the Crystallography Open Database"}, "ground_state": {"method": "r²SCAN", "program": "dft", "energy_above_hull_meV_per_atom": 0, "magnetic_order": "none"}, "notes_on_the_results": {"notes": ["The bands have a gap of 4.87 eV, against a gap of 4.87 eV without spin–orbit coupling. r²SCAN puts empty f bands too low and filled ones too high, so these results would be unreliable if the narrow f bands of La lay near a band edge, which this calculation doesn't tell.", "Within 0.3 eV of their bottom, the conduction bands have minima at Γ (one valley)."], "on_the_method": {"known_error": "In our only tests with gaps over 1 eV in r²SCAN, on three oxides and TiCoSb, whose gaps reach 2.2 eV, it fell short of all 14 measured coefficients, typically by a third."}}, "run_times": {"this_property": ["r²SCAN+SOC single point with band energies, 3 runs (24 atoms, 4×4×4 k-mesh): from 22 s (bands at 3 k-points) to 97 s (bands at 79 k-points) on 16 vCPUs (AMD EPYC), summing to 2.6 min.", "BoltzTraP2, band interpolation and Boltzmann transport (24 atoms, 66 bands, 78 irreducible k-points): 11 s on 4 vCPUs (AMD EPYC).", "BoltzTraP2, band interpolation and search for valleys (24 atoms, 66 bands, 78 irreducible k-points): 2 s on 4 vCPUs (AMD EPYC).", "Together these used 43 vCPU-minutes."]}}